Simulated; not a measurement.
{"title": "Diffusion of Ta through RuAl, by Ru vacancies", "series": ["Guests in RuAl, on the Ru site", "Ta in intermetallic compounds, on a host atom's site"], "method": "Plane-wave PAW DFT in our DFT code, in a neutral periodic cell of the ideal crystal, of fixed size, at 0 K, with no zero-point energy or spin–orbit coupling. The learned potential PET-MAD-S 1.6 proposed starting structures, and gives none of the values. r²SCAN relaxed them with quicker settings: a 2×2×2 k-mesh, a smearing of 0.2 eV, coarser grids, larger cores for a host's late metals, and plane waves that fade out around 390 eV. r²SCAN's energies are single points at those structures, on a 5×5×5 mesh (interpolated from a coarser one) with that cutoff at 450 eV and a search for lower electronic and magnetic states, and are extrapolated from a smearing of 0.1 eV to none. PBEsol, RPBE and optB86b-vdW gave single points on the coarse mesh, with spin only where r²SCAN has moments and with those structures stretched to each one's own lattice, and take r²SCAN's correction for the mesh. Tantalum has 13 valence electrons.", "search": "The potential found 8 forms and tried 60 paths between them. r²SCAN then made 12 relaxations, screened the saddles that could matter by single points, and made 9 climbing-image elastic bands, from bent starts. No saddle's vibrations were calculated. The search allows one vacancy, within 5.4 Å of the guest, and at most one host atom on a wrong site, so it leaves out clusters of vacancies. This is diffusion through the perfect lattice, while in a real film grain boundaries are often much faster.", "definitions": "The migration barrier is the highest saddle of the lowest path found on which the guest can travel without end, over the defect's lowest form. The pair has to travel as a whole, so the vacancy must also get round the guest, or leave it and come back. A binding energy is positive where the two attract. The activation energies are the highest saddle over the lone guest on its site, with and without the cost of making the vacancy, and hold at low temperature while few guests are paired. But where a vacancy costs less than the binding energy, most guests on these sites are paired in equilibrium, so the one with equilibrium vacancies counts from the pair, and equals the migration barrier. Clusters aren't allowed for. A guest that prefers another sort of site has to pay that difference too. A removed host atom goes to a reservoir at either of two limits. Each is where the host meets that pure element (hexagonal close-packed Ru; face-centred cubic Al) or, if that comes first, where the other element's vacancies cost nothing. Each method has its own limits, which are named as in r²SCAN. These are outer bounds, which ignore antisites, the host's other compounds and any that the guest would form. A relaxation volume is by how much the defect would swell a free crystal, and directions are on the conventional cell's three axes.", "known_errors": "Against measurements, the main method's activation energies with equilibrium vacancies, taken at a pure element's chemical potential or midway between the two and not at these records' narrower limits, were 51% off on average (2.25 eV, and at worst 101% too high, for Mo in MoSi₂) for 10 cases in TiC, ZrC, NbC, NiAl, MoSi₂, TiSi₂, CoSi₂ and TiN, and 9 were too high. That misses our mark for the values. The other functionals erred alike. The cell's size and the search's limits explain a part. The rest, which wasn't tested, is probably that real samples are off stoichiometry, and diffuse by clusters of defects or along boundaries. So diffusion in a real film may be many decades faster. The barrier wasn't checked apart from the other terms. In tests, a final mesh 1.6 times as dense moved 9 barriers by 0.01 eV on average (0.4% of their size, and 0.03 eV at most), and 21 vacancies' formation energies by 0.03 eV on average (1.4% of their size, and 0.13 eV at most). Cells of twice the size moved 14 barriers by 0.09 eV on average (3.0% of their size, and 0.39 eV at most), and 12 vacancies' formation energies by 0.07 eV on average (2.3% of their size, and 0.29 eV at most). VASP in our DFT code's place moved 7 barriers by 0.01 eV on average (0.3% of their size, and 0.02 eV at most), and 4 vacancies' formation energies by 0.01 eV on average (0.3% of their size, and 0.02 eV at most). The search can miss a lower path or form. Of 53 routes that a test searched again, twice as hard and with other potentials, 4 ended with a saddle or a resting form over 0.1 eV lower, and 2 with one that much higher, by up to 23% of the barrier. Binding energies are less sure in proportion. The denser mesh moved 7 of them by 0.03 eV on average (9% of their size, and 0.06 eV at most), and the larger cells moved 10 by 0.04 eV (10%, and 0.14 eV at most).", "doubts": ["Some of these results are doubtful; see the notes after them."], "host": {"name": "RuAl", "structure": "CsCl type", "space_group": "Pm-3m (221)", "r²SCAN lattice constants, Å": [2.983, 2.983, 2.983], "r²SCAN bulk modulus, GPa": 220, "supercell": "108 sites, at least 12.66 Å from their images", "formation energy, eV per atom": {"r²SCAN": -0.71, "PBEsol": -0.63, "RPBE": -0.63, "optB86b-vdW": -0.63}, "r²SCAN mean Bader charges, e": {"Ru": -2.12, "Al": 2.12}, "r²SCAN chemical potentials, in eV from the pure elements'": {"Ru-rich": {"Ru": 0.0, "Al": -1.42}, "Al-rich": {"Ru": -1.42, "Al": 0.0}}}, "values": {"migration barrier, eV": {"PBEsol": 2.86, "RPBE": 2.58, "optB86b-vdW": 2.69}, "vacancy's formation energy, eV": {"against pure Ru": {"r²SCAN": 1.78, "PBEsol": 1.76, "RPBE": 1.62, "optB86b-vdW": 1.69}, "Ru-rich": {"r²SCAN": 1.78, "PBEsol": 1.76, "RPBE": 1.62, "optB86b-vdW": 1.69}, "Al-rich": {"r²SCAN": 0.35, "PBEsol": 0.51, "RPBE": 0.35, "optB86b-vdW": 0.44}}, "activation energy with equilibrium vacancies, eV": {"Ru-rich": {"PBEsol": 3.9, "RPBE": 3.53, "optB86b-vdW": 3.7}, "Al-rich": {"PBEsol": 2.86, "RPBE": 2.58, "optB86b-vdW": 2.69}}, "r²SCAN binding energy of a pair 5.17 Å apart, partly with the quicker settings, eV": -0.05, "the path's highest hop that moves the guest": {"in which": "an atom of Al moves 2.59 Å and the guest moves 2.51 Å", "its top over the lowest pair, eV": {"PBEsol": 2.15, "RPBE": 2.03, "optB86b-vdW": 2.09}}, "directions": "That barrier is for travel in all three dimensions."}, "rates": {"about": "Each is log₁₀ of a rate in s⁻¹, as ν exp(−E/kT) with that functional's energy. ν is 3.8 THz, the frequency in a sine-shaped well of the limiting hop's r²SCAN height, length and mass. That leaves out the entropy and the number of equivalent hops, which can add two or more decades, and an error of 0.1 eV is 0.75 decades at 400 °C.", "one pair's passages over the highest saddle": {"100 °C": {"r²SCAN": -24.5, "PBEsol": -26.1, "RPBE": -22.3, "optB86b-vdW": -23.7}, "400 °C": {"r²SCAN": -8.0, "PBEsol": -8.9, "RPBE": -6.8, "optB86b-vdW": -7.5}, "800 °C": {"r²SCAN": -0.3, "PBEsol": -0.9, "RPBE": 0.4, "optB86b-vdW": -0.0}}}, "the lowest form, in r²SCAN": {"form": "The guest is on a site of Al, 0.1 Å from its centre. Empty or shared site: Ru (2.5 Å from the guest). An atom of Al (2.8 Å from the guest) stands on a site of Ru.", "guest's nearest atoms' distances, Å": {"Ru": [2.53, 2.59, 2.59, 2.6, 2.6, 2.62], "Al": [2.77, 2.94, 2.94, 2.99, 3.04, 3.11, 3.11]}, "guest's Bader charge, e": 1.19, "guest's Bader volume, Å³": 13.8, "guest's moment, μB": 0.0, "relaxation volume, Å³": 5.2, "atoms around the guest (x y z from it, Å)": "Ru 1.44 -1.44 -1.49; Ru -1.57 -1.37 1.53; Ru 1.37 1.57 1.53; Ru -1.57 -1.44 -1.50; Ru 1.44 1.57 -1.50; Ru -1.56 1.57 -1.41; Al -1.61 1.61 1.56; Al -0.08 -2.94 0.01; Al 2.94 0.08 0.01; Al -0.08 0.08 -2.99; Al 0.01 -0.01 3.04; Al -3.11 0.01 -0.06; Al 0.00 3.11 -0.06"}, "the highest saddle, in r²SCAN": {"on a hop in which": "an atom of Ru moves 2.99 Å", "that atom's nearest atoms' distances, Å": {"Al": [2.33, 2.38, 2.39], "Ta": [2.41]}, "guest's nearest atoms' distances, Å": {"Ru": [2.41, 2.5, 2.51, 2.55, 2.57, 2.58], "Al": [2.81, 2.91, 2.97, 3.01, 3.07]}, "guest's Bader charge, e": 1.06, "guest's Bader volume, Å³": 13.7, "guest's moment, μB": 0.0, "relaxation volume, Å³": 11.5, "atoms around the guest (x y z from it, Å)": "Ru -0.10 -1.71 1.69; Ru 1.50 1.44 -1.40; Ru -1.57 1.45 -1.33; Ru 1.45 -1.59 -1.37; Ru 1.38 1.43 1.63; Ru -1.51 -1.59 -1.36; Al -1.59 1.61 1.67; Al -0.04 -0.07 -2.91; Al 2.96 -0.07 0.12; Al 0.04 3.00 0.04; Al -3.07 -0.15 0.07; Al -0.03 -3.28 -0.10; Al 0.00 0.06 3.29"}, "path": {"about": "Energies here are r²SCAN's with the quicker settings, over form A, which is the lowest with the final ones. These hops can be repeated without end, and each round advances the guest by 2.11 Å along [1 0 1] on average.", "forms": {"A": {"energy, eV": 0.0, "form": "The guest is on a site of Al, 0.1 Å from its centre. Empty or shared site: Ru (2.5 Å from the guest). An atom of Al (2.8 Å from the guest) stands on a site of Ru."}, "B": {"energy, eV": 0.06, "form": "The guest is on a site of Al, 0.09 Å from its centre. Empty or shared site: Ru (2.6 Å from the guest). An atom of Al (2.8 Å from the guest) stands on a site of Ru."}, "C": {"energy, eV": 0.88, "form": "The guest is on a site of Ru, 0.01 Å from its centre. Empty site: Ru (4.2 Å from the guest)."}}, "hops": [{"from": "A", "to": "B", "in which": "an atom of Ru moves 2.99 Å", "top, eV": 2.71}, {"from": "B", "to": "A", "in which": "an atom of Ru moves 2.99 Å", "top, eV": 2.71}, {"from": "A", "to": "C", "in which": "an atom of Al moves 2.59 Å and the guest moves 2.51 Å", "top, eV": 2.34}, {"from": "C", "to": "A", "in which": "an atom of Al moves 2.59 Å and the guest moves 2.51 Å", "top, eV": 2.34}, {"from": "A", "to": "A", "in which": "an atom of Al moves 2.54 Å and an atom of Al moves 2.54 Å", "top, eV": 1.77}]}, "notes_on_the_results": {"doubts": ["A host atom's hop limits the path, and atoms can take wrong sites well under its top. Cycles with two host atoms on wrong sites weren't tried, so the barrier is an upper bound.", "The host's atoms are arranged otherwise in the lowest pair than round the lone vacancy. The other methods take r²SCAN's choice for each, which may itself make their binding energies differ."]}, "run_times": ["r²SCAN relaxation of the perfect supercell, in our DFT code (108 atoms): 33 s on 16 vCPUs (AMD EPYC).", "r²SCAN single points at the full cutoff, on the fine mesh with a search for lower electronic states, and on the coarse mesh, in our DFT code, 7 runs (107 to 108 atoms): 848 to 1,521 s each on 16 vCPUs (AMD EPYC).", "single points in PBEsol, RPBE, optB86b-vdW, in our DFT code, 4 runs (107 to 108 atoms): 70 to 826 s each on 8 vCPUs (AMD EPYC).", "relaxations of a reference crystal or molecule in each functional, in our DFT code, 8 runs (1 to 4 atoms): 5 to 14 s each on 8 vCPUs (AMD EPYC).", "a search for forms and paths with the learned potential PET-MAD-S 1.6, which only proposes structures (107 atoms): 873 s on 8 vCPUs (AMD EPYC).", "a stretch of the search for the lowest path, which is many r²SCAN relaxations and elastic bands, in our DFT code (107 atoms): 2,506 s on 16 vCPUs (AMD EPYC).", "a search for single sites' forms with the learned potential PET-MAD-S 1.6, which only proposes structures, 2 runs (107 to 108 atoms): 69 to 161 s each on 4 vCPUs (AMD EPYC).", "r²SCAN relaxations of one site, in our DFT code, 2 runs (107 to 108 atoms): 70 to 91 s each on 8 vCPUs (AMD EPYC, Intel Xeon)."]}